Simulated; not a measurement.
{"material": "amorphous SiO₂/largely crystalline HfO₂ with an oxide layer of 75% Li and 25% Th", "family": "dipole layers between amorphous silica and largely crystalline hafnia", "design": {"dopant": "Th", "codopant": "Li", "share": 75}, "added_cations_1e14_per_cm2": {"Li": 5.44, "Th": 1.81}, "method": "Learned potentials made this structure. NEP89 quenched the two films, and PET-MAD relaxed them, and then, with every mass set to 25 u, melted the middle of the stack at 5000 K, held it at 3200 K for 4.5 ps, cooled it to 1400 K in 9 ps and then to 100 K, and relaxed it. r²SCAN at 500 eV (PAW, Γ point, dipole correction) then relaxed it for up to 12 steps, towards 0.12 eV/Å. Atoms tagged 0 stayed where the potentials put them, and those tagged 2 moved as one body. The undoped stacks' and crystalline oxides' values were calculated beforehand in the DFT code, with the same PAW files. A threshold shift is the vacuum step of a blank, which is the same stack with a layer of HfO₂, less this stack's.", "check_against_measurements": "This method missed its check: for six elements, differences between mean shifts were 0.32 V off, where 0.25 was allowed and predicting no change gives 0.44. That supports a large change's direction, and not its size. The other quantities are unchecked. No measured shift was compared for Li. No measured shift was compared for Th.", "limits": "There is no silicon channel, gate metal or fixed charge, and the layer was put at the interface by hand. The potentials have no explicit long-range electrostatics. PET-MAD's energies favour large dipoles more than r²SCAN's do, so it probably exaggerates differences between layers. The slab's free faces can set its gap. The melt's height is fixed by an assumed volume for each oxide, which the added thickness mostly repeats.", "note": "This is one small glass. Its step scatters from glass to glass by 0.6 to 1.2 V, depending on the layer, so only the mean of many is a prediction. A state's shares are as the DFT code divides it among the atoms, and another division would give other shares.", "zero_of_the_shifts": "The blank only adds HfO₂ to HfO₂, which should shift nothing, yet its vacuum step lies 0.26 ± 0.05 V from that of the stack with no layer, for an unknown cause. So the zero of these shifts is unsure by about that much, and those from the blank were mostly more negative than the measured ones.", "threshold_shift_of_all_cells_V": {"mean": -0.895, "standard_error": 0.072, "cells": 128, "mean_from_the_stack_with_no_layer": -0.631}, "r2SCAN": {"vacuum_step_hafnia_less_silica_eV": -0.913, "slab_gap_eV": 3.563, "highest_filled_state_shares": {"O": 0.93, "Si": 0.05, "Hf": 0.0, "Li": 0.02, "Th": 0.0}, "lowest_empty_state_shares": {"O": 0.3, "Si": 0.0, "Hf": 0.26, "Li": 0.0, "Th": 0.44}, "threshold_shift_V": -1.09, "largest_force_left_eV_per_angstrom": 0.08, "dopants": {"Li": {"effective_coordination_number": 2.9, "oxygen_bond_angstrom": 1.907, "share_of_its_oxygens_on_Si": 0.93, "share_of_its_oxygens_on_Hf": 0.27}, "Th": {"effective_coordination_number": 6.51, "oxygen_bond_angstrom": 2.4, "share_of_its_oxygens_on_Si": 0.46, "share_of_its_oxygens_on_Hf": 1.0}}, "Si_O_Si_bridges": 40, "oxygens_on_one_Si": 17, "O_O_bonds": 0}, "structure_from_the_learned_potentials": {"cell_angstrom": [10.5, 10.5, 29.0], "elements": "O O Si O Si Si Si O O O O Si O O O O O O O Si O Si O Si O Si Si O O Si O Si O O O O O Si O O Si O Si Si O O Si O O O O Si Si O O O Si O Si O O O O O O O O Si O Si Si O Hf O O Hf O Hf O O Hf O Hf O O O O O Hf Hf O O Hf O O O O Hf O O Hf O O O O O O O Hf Hf O O O O Hf O Hf O Hf Hf O O Hf Hf Hf O O Hf O O Hf O Hf O O O O Hf O Hf O O O O Li Th Li O O O O Li Li O Th O O Li Li", "tags": "011100011011011010010101011011011011110001000101111110110001100010011101221111111222212112211211212112111122122121222221122211212222211122112121111111111111111", "positions_angstrom": [[1.367, 3.552, 9.358], [0.951, 4.278, 11.896], [8.63, 5.311, 10.684], [5.983, 3.643, 12.134], [2.68, 0.043, 7.563], [1.785, 3.06, 7.862], [7.221, 2.867, 6.246], [1.146, 8.324, 18.262], [8.864, 9.717, 11.352], [1.906, 1.447, 7.795], [6.376, 8.96, 11.659], [0.513, 5.82, 12.249], [5.672, 4.278, 8.95], [1.99, 3.106, 15.37], [4.497, 8.976, 13.484], [3.459, 10.0, 8.909], [2.404, 1.787, 17.841], [0.466, 3.497, 6.936], [2.461, 7.602, 8.888], [1.666, 1.032, 12.508], [6.526, 1.433, 5.845], [2.273, 3.184, 16.976], [8.234, 2.994, 7.599], [7.347, 10.041, 10.903], [9.153, 5.465, 6.869], [5.042, 8.165, 12.162], [6.221, 2.031, 12.379], [6.089, 9.77, 7.079], [10.042, 1.272, 10.322], [7.181, 0.978, 14.922], [8.081, 5.749, 9.187], [10.305, 10.273, 10.73], [3.854, 10.485, 15.539], [5.876, 3.805, 6.459], [2.254, 2.064, 11.413], [1.709, 6.887, 12.534], [7.533, 5.726, 11.817], [2.107, 3.627, 10.898], [10.291, 7.312, 8.182], [7.688, 7.738, 7.657], [4.943, 3.433, 7.77], [0.892, 10.243, 11.944], [8.811, 6.591, 7.99], [9.366, 3.856, 6.716], [3.839, 0.305, 6.415], [3.894, 8.337, 11.031], [5.399, 0.698, 6.812], [3.392, 4.476, 10.86], [9.962, 6.174, 11.042], [6.416, 5.082, 14.22], [10.302, 5.954, 13.719], [0.485, 2.501, 14.89], [6.516, 6.168, 15.443], [5.242, 8.067, 8.869], [8.77, 3.727, 10.621], [4.876, 1.322, 12.918], [3.756, 8.474, 9.44], [8.5, 3.417, 5.327], [6.584, 8.789, 8.247], [7.214, 2.114, 16.066], [1.661, 3.886, 20.06], [1.533, 9.385, 7.266], [3.312, 3.668, 7.56], [7.314, 9.8, 9.296], [7.361, 1.886, 13.553], [0.505, 9.265, 9.659], [5.182, 1.82, 8.002], [4.315, 0.129, 13.916], [3.654, 3.862, 17.584], [6.222, 5.222, 12.586], [1.046, 8.33, 8.445], [2.707, 0.388, 13.544], [8.513, 9.561, 22.139], [5.015, 0.497, 23.666], [9.679, 3.381, 14.986], [3.155, 8.492, 19.425], [1.722, 9.832, 20.068], [4.926, 8.75, 15.984], [8.49, 9.45, 20.027], [5.212, 6.291, 16.424], [10.311, 3.452, 19.392], [10.261, 5.429, 21.857], [1.509, 4.31, 22.143], [3.263, 0.173, 21.854], [3.262, 5.42, 21.848], [9.773, 9.999, 17.473], [10.263, 0.178, 21.846], [7.692, 1.287, 18.668], [6.86, 8.454, 19.273], [6.763, 6.896, 23.239], [1.511, 0.495, 23.667], [5.225, 6.534, 12.404], [6.638, 2.656, 19.507], [1.508, 2.937, 23.617], [7.91, 5.744, 16.194], [0.319, 8.938, 14.984], [5.008, 2.939, 23.621], [1.291, 7.313, 14.466], [3.261, 2.895, 21.661], [0.578, 1.898, 13.386], [8.93, 1.559, 17.116], [8.51, 5.749, 23.673], [6.487, 4.12, 18.061], [3.121, 6.517, 18.759], [6.454, 8.984, 17.338], [1.139, 4.169, 17.581], [10.262, 8.152, 21.66], [6.762, 8.15, 21.656], [8.145, 5.403, 18.295], [10.263, 6.899, 23.245], [5.012, 5.747, 23.662], [2.887, 7.966, 15.486], [10.263, 2.902, 21.659], [0.357, 6.534, 16.191], [3.263, 6.894, 23.236], [3.262, 8.146, 21.652], [10.264, 1.645, 23.241], [6.764, 0.178, 21.849], [6.763, 1.643, 23.244], [3.387, 2.71, 19.549], [8.363, 4.054, 20.028], [8.514, 0.496, 23.667], [1.512, 9.56, 22.138], [3.263, 1.644, 23.245], [1.118, 6.263, 17.98], [4.785, 4.179, 19.983], [8.512, 8.191, 23.612], [4.862, 5.388, 18.291], [5.012, 8.188, 23.61], [8.514, 2.937, 23.614], [5.012, 4.306, 22.142], [6.763, 5.425, 21.851], [8.513, 4.312, 22.144], [6.82, 1.104, 11.16], [8.491, 7.484, 18.149], [6.392, 6.483, 19.101], [1.514, 8.189, 23.611], [5.014, 9.56, 22.138], [9.116, 3.512, 17.685], [10.308, 9.968, 19.378], [1.514, 5.748, 23.668], [0.334, 1.326, 16.026], [6.757, 2.898, 21.663], [10.342, 1.453, 19.038], [4.546, 5.294, 9.884], [1.793, 10.013, 16.452], [7.265, 3.429, 9.368], [3.703, 9.135, 17.64], [6.671, 7.713, 14.969], [8.434, 0.08, 15.407], [10.097, 5.621, 19.007], [9.802, 5.162, 15.305], [7.818, 3.592, 15.018], [5.962, 10.437, 14.714], [8.724, 8.414, 16.15], [5.028, 9.081, 19.959], [4.959, 1.588, 19.575], [9.677, 2.521, 11.83], [9.959, 2.801, 9.503]]}, "structure_after_r2SCAN": {"cell_angstrom": [10.5, 10.5, 29.0], "elements": "O O Si O Si Si Si O O O O Si O O O O O O O Si O Si O Si O Si Si O O Si O Si O O O O O Si O O Si O Si Si O O Si O O O O Si Si O O O Si O Si O O O O O O O O Si O Si Si O Hf O O Hf O Hf O O Hf O Hf O O O O O Hf Hf O O Hf O O O O Hf O O Hf O O O O O O O Hf Hf O O O O Hf O Hf O Hf Hf O O Hf Hf Hf O O Hf O O Hf O Hf O O O O Hf O Hf O O O O Li Th Li O O O O Li Li O Th O O Li Li", "tags": "011100011011011010010101011011011011110001000101111110110001100010011101221111111222212112211211212112111122122121222221122211212222211122112121111111111111111", "positions_angstrom": [[1.367, 3.552, 9.358], [0.961, 4.19, 11.896], [8.673, 5.29, 10.667], [6.054, 3.596, 12.103], [2.68, 0.043, 7.563], [1.785, 3.06, 7.862], [7.221, 2.867, 6.246], [1.275, 8.208, 18.225], [8.893, 9.662, 11.356], [1.906, 1.447, 7.795], [6.425, 8.882, 11.623], [0.558, 5.749, 12.24], [5.672, 4.278, 8.95], [2.134, 3.017, 15.344], [4.592, 8.922, 13.461], [3.459, 10.0, 8.909], [2.58, 1.676, 17.796], [0.466, 3.497, 6.936], [2.461, 7.602, 8.888], [1.747, 0.951, 12.49], [6.526, 1.433, 5.845], [2.461, 3.081, 16.947], [8.234, 2.994, 7.599], [7.38, 9.993, 10.904], [9.153, 5.465, 6.869], [5.087, 8.107, 12.129], [6.295, 1.995, 12.387], [6.089, 9.77, 7.079], [10.077, 1.257, 10.41], [7.307, 0.9, 14.893], [8.081, 5.749, 9.187], [10.334, 10.243, 10.768], [3.975, 10.4, 15.528], [5.876, 3.805, 6.459], [2.296, 1.978, 11.365], [1.795, 6.768, 12.522], [7.591, 5.696, 11.815], [2.124, 3.555, 10.896], [10.291, 7.312, 8.182], [7.688, 7.738, 7.657], [4.943, 3.433, 7.77], [0.942, 10.163, 11.961], [8.811, 6.591, 7.99], [9.366, 3.856, 6.716], [3.839, 0.305, 6.415], [3.912, 8.318, 11.028], [5.399, 0.698, 6.812], [3.423, 4.386, 10.893], [10.021, 6.129, 11.026], [6.477, 5.013, 14.191], [10.351, 5.896, 13.706], [0.626, 2.416, 14.886], [6.635, 6.079, 15.421], [5.242, 8.067, 8.869], [8.8, 3.705, 10.594], [4.956, 1.309, 12.964], [3.756, 8.474, 9.44], [8.5, 3.417, 5.327], [6.584, 8.789, 8.247], [7.353, 2.012, 16.061], [1.837, 3.741, 20.04], [1.533, 9.385, 7.266], [3.312, 3.668, 7.56], [7.314, 9.8, 9.296], [7.457, 1.86, 13.547], [0.505, 9.265, 9.659], [5.182, 1.82, 8.002], [4.42, 0.066, 13.907], [3.858, 3.74, 17.53], [6.277, 5.174, 12.562], [1.046, 8.33, 8.445], [2.812, 0.315, 13.515], [8.695, 9.407, 22.115], [5.197, 0.343, 23.642], [9.809, 3.281, 14.988], [3.334, 8.366, 19.406], [1.893, 9.682, 20.042], [5.066, 8.667, 15.98], [8.658, 9.318, 20.004], [5.354, 6.198, 16.425], [10.488, 3.301, 19.369], [10.442, 5.275, 21.834], [1.691, 4.156, 22.119], [3.445, 0.019, 21.831], [3.443, 5.267, 21.824], [9.903, 9.881, 17.434], [10.445, 0.024, 21.823], [7.872, 1.178, 18.648], [7.034, 8.326, 19.238], [6.945, 6.743, 23.216], [1.693, 0.341, 23.644], [5.266, 6.476, 12.357], [6.814, 2.538, 19.485], [1.69, 2.784, 23.593], [8.036, 5.639, 16.151], [0.468, 8.797, 15.005], [5.19, 2.785, 23.597], [1.443, 7.178, 14.47], [3.443, 2.741, 21.637], [0.691, 1.829, 13.381], [9.082, 1.454, 17.082], [8.692, 5.595, 23.65], [6.665, 4.004, 18.042], [3.295, 6.402, 18.745], [6.622, 8.878, 17.312], [1.339, 4.059, 17.574], [10.444, 7.998, 21.636], [6.944, 7.996, 21.632], [8.325, 5.28, 18.261], [10.445, 6.745, 23.221], [5.194, 5.594, 23.638], [3.051, 7.85, 15.458], [10.445, 2.748, 21.636], [0.558, 6.36, 16.167], [3.445, 6.74, 23.212], [3.444, 7.993, 21.628], [10.446, 1.492, 23.217], [6.946, 0.024, 21.825], [6.945, 1.49, 23.221], [3.563, 2.576, 19.518], [8.544, 3.917, 20.002], [8.695, 0.342, 23.643], [1.694, 9.407, 22.114], [3.444, 1.49, 23.221], [1.286, 6.139, 17.969], [4.956, 4.049, 19.96], [8.694, 8.037, 23.589], [5.038, 5.263, 18.28], [5.193, 8.035, 23.586], [8.696, 2.783, 23.591], [5.194, 4.152, 22.118], [6.945, 5.271, 21.827], [8.694, 4.159, 22.121], [6.855, 1.044, 11.178], [8.672, 7.369, 18.096], [6.575, 6.36, 19.073], [1.696, 8.035, 23.587], [5.196, 9.406, 22.115], [9.305, 3.399, 17.659], [10.471, 9.808, 19.34], [1.696, 5.594, 23.645], [0.487, 1.226, 16.006], [6.939, 2.745, 21.64], [10.525, 1.306, 19.012], [4.534, 5.261, 9.91], [1.93, 9.916, 16.431], [7.263, 3.435, 9.382], [3.855, 9.035, 17.621], [6.784, 7.623, 14.937], [8.57, -0.007, 15.33], [10.27, 5.497, 18.988], [9.922, 5.064, 15.298], [7.936, 3.482, 14.952], [6.082, 10.369, 14.683], [8.851, 8.325, 16.1], [5.203, 8.934, 19.934], [5.138, 1.472, 19.545], [9.754, 2.539, 11.863], [9.97, 2.74, 9.503]]}, "run_times": ["melt and quench of 2 cells with the learned potential PET-MAD, 64 runs (159 atoms): 2,558 to 6,768 s each on 4 vCPUs (AMD EPYC, Intel Xeon).", "r²SCAN relaxation, 128 runs (159 atoms): 116 to 1,027 s each on 16 vCPUs (AMD EPYC, Intel Xeon).", "HSE06 single point, 4 runs (159 atoms): 545 to 753 s each on 16 vCPUs (Intel Xeon)."]}